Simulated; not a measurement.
{"formula": "Hf4NiCuAs2", "space_group": "Pm", "property": "electric field gradients and quadrupole couplings", "method": {"name": "r²SCAN", "program": "our DFT code", "known_error": "In our tests on 74 crystals, none a known magnet or with a U, 83 quadrupole couplings lay typically 10% from the measured ones, but small ones can be far off, and in four salts with nearly degenerate d orbitals Fe's Mössbauer splittings were mostly 1.6 to 3 times too large."}, "notes": ["The gradients are for atoms at rest. Vzz is the tensor's principal value of largest size. A coupling is the size of eQVzz/h, for the isotope's tabulated quadrupole moment Q (Stone, IAEA, INDC(NDS)-0833, 2021). A site's number counts its element's sites in the structure's order.", "Spin–orbit coupling is left out, which can move the gradients at and beside Hf. In our tests it moved some heavy elements' by next to nothing, and Bi's in Bi₂Se₃ by over half.", "The gradient at Ni is less sure than the known error says. In our repeats of gradients over 0.3 × 10²¹ V/m² that passed our other checks, our DFT code's and VASP's sizes differed by over a quarter at 17 of 48 sites of Ni and 12 of 44 of Ir, against 4% of all others.", "The gradients are those of the magnetic state, whose order, uneven filling of the orbitals or slight distortion can give a site a gradient or an asymmetry that the structure's symmetry forbids. Where it makes a site's atoms differ, the largest is given. An NQR line leaves out the hyperfine field of that order, which would split it."], "caution": "Some of these results are doubtful; see the notes after them.", "values": {"sites": {"Hf1": {"Vzz_1e21_V_per_m2": -9.56, "asymmetry": 0.73, "isotope": "177Hf", "quadrupole_coupling_size_MHz": 779, "highest_NQR_line_MHz": 158}, "Hf2": {"Vzz_1e21_V_per_m2": 6.53, "asymmetry": 0.11, "isotope": "177Hf", "quadrupole_coupling_size_MHz": 532, "highest_NQR_line_MHz": 114}, "Hf3": {"Vzz_1e21_V_per_m2": -6.68, "asymmetry": 0.59, "isotope": "177Hf", "quadrupole_coupling_size_MHz": 545, "highest_NQR_line_MHz": 113}, "Hf4": {"Vzz_1e21_V_per_m2": 6.57, "asymmetry": 0.02, "isotope": "177Hf", "quadrupole_coupling_size_MHz": 535, "highest_NQR_line_MHz": 115}, "Ni": {"Vzz_1e21_V_per_m2": -4.41, "asymmetry": 0.47, "isotope": "61Ni", "quadrupole_coupling_size_MHz": 17.3, "highest_NQR_line_MHz": 8.95}, "Cu": {"Vzz_1e21_V_per_m2": -3.63, "asymmetry": 0.81, "Vzz_axis": "at 85° to its shortest bond (to As)", "isotope": "63Cu", "quadrupole_coupling_size_MHz": 19.3, "highest_NQR_line_MHz": 10.7}, "As1": {"Vzz_1e21_V_per_m2": 2.68, "asymmetry": 0.41, "isotope": "75As", "quadrupole_coupling_size_MHz": 20.2, "highest_NQR_line_MHz": 10.4}, "As2": {"Vzz_1e21_V_per_m2": 2.1, "asymmetry": 0.42, "isotope": "75As", "quadrupole_coupling_size_MHz": 15.8, "highest_NQR_line_MHz": 8.11}}}, "structure": {"cell": {"a": 5.278, "b": 3.659, "c": 7.577, "beta": 109.68}, "sites": [["Hf", "1a", 0, 0, 0], ["Hf", "1a", 0.4845, 0, 0.4995], ["Hf", "1b", 0.0663, 0.5, 0.6541], ["Hf", "1b", 0.5416, 0.5, 0.1349], ["Ni", "1a", 0.4078, 0, 0.8632], ["Cu", "1b", 0.1404, 0.5, 0.2822], ["As", "1a", 0.9024, 0, 0.3634], ["As", "1b", 0.6398, 0.5, 0.7825]], "relaxed_in": "r²SCAN", "starting_structure": "a calculated one from the Open Quantum Materials Database"}, "ground_state": {"method": "r²SCAN", "program": "our DFT code", "energy_above_hull_meV_per_atom": 9, "magnetic_order": "ferromagnetic", "kind_of_order_is_decided_in_this_method": false}, "notes_on_the_results": {"notes": ["By Löwdin's projections, Cu's d orbitals hold 9.60 electrons, and dxy + dx²−y² − (dxz + dyz)/2 − dz² is −0.01, with z along the axis of Vzz. These counts move charge from anions to cations, so they compare only between sites with like neighbours, and to about 0.03 electron. A positive imbalance makes Vzz more positive, but uneven p orbitals, which aren't counted, often outweigh it.", "At Hf1, Hf2, Hf3, Hf4, Ni, As1 and As2, a coarser mesh of k-points may change the gradient by up to a quarter, or by 0.04 × 10²¹ V/m² where it is small.", "Where the asymmetry is near 1, Vzz's sign and axis say little.", "The remaining notes are on the crystal's structure and ground state.", "The magnetic order is undecided, since the lowest states are too close to rank with confidence. DFT often gives a metal weak moments that the real one lacks, so this one's may not be real."]}, "run_times": {"this_property": ["Our DFT code, r²SCAN single point with electric field gradients, 2 runs (8 atoms, spin-polarised): 6.2 min (1,350 k-points) and 13 min (2,992 k-points) on 16 vCPUs.", "Our DFT code, r²SCAN single point (8 atoms, 630 k-points, spin-polarised): 3.4 min on 16 vCPUs (AMD EPYC).", "Together these used 5.9 vCPU-hours."]}}